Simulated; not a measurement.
{"formula": "Pd2Cu2AgAu2", "space_group": "C2/m", "property": "relaxed structure and formation energy", "method": {"name": "r²SCAN", "program": "dft", "known_error": "On alloys and other crystals with few anions or none in our tests, it missed measured formation enthalpies by 0.05 eV per atom and volumes by 1.5% on average. Its competing phases and elements may have used any of our builds. Put on one zero, their energies agreed within 0.13 meV per atom in nine of ten, but about one magnetic run in fifty ended in another state."}, "notes": ["A learned potential took the relaxation's first steps, and DFT finished it. No distortion of lower symmetry was looked for, except any that an order of spins or orbitals brings, so the crystal may be unstable against one.", "The values with spin–orbit coupling rest on a further run, with no atom moved. All the others leave it out.", "The hull is built from a list of measured and predicted phases of these elements, in the same method. Most of those were relaxed by a learned potential and then loosely by DFT, which in a few left the potential's cell as it was.", "In our tests the cohesive energies of 22 transition metals missed by 0.4 eV per atom on average, and a compound carries its elements' errors in proportion.", "The states at the Fermi level are averaged over about 0.1 eV.", "The formation energy is relative to fcc Pd (ferromagnetic in r²SCAN, unlike the real metal; the moments lower that metal by about 10 meV per Pd atom), fcc Cu, fcc Ag and fcc Au.", "Our list of phases has no other structure of this formula, so none was compared."], "values": {"formation_energy_eV_per_atom": -0.096, "energy_above_hull_meV_per_atom": 37, "cohesive_energy_eV_per_atom": 3.77, "band_gap_eV": 0.0, "states_at_fermi_level_per_eV_per_atom": 0.28, "unenhanced_sommerfeld_coefficient_mJ_per_K2_per_mol_of_atoms": 0.67, "density_g_per_cm3": 13.28, "volume_Å3_per_atom": 15.04, "magnetic_order": "none", "formation_energy_with_spin_orbit_eV_per_atom": -0.101, "band_gap_with_spin_orbit_eV": 0.0, "states_at_fermi_level_with_spin_orbit_per_eV_per_atom": 0.29, "dimensions_of_bonding": 3, "is_polar": false, "nearest_neighbours_Å": {"Cu–Cu": 2.62, "Cu–Au": 2.64, "Pd–Cu": 2.68, "Cu–Ag": 2.72}, "neighbours": {"Pd": "3 Cu (2 at 2.68 and 1 at 2.69 Å), 4 Au (2 at 2.78, 1 at 2.80 and 1 at 2.83 Å), 3 Ag (2 at 2.83 and 1 at 2.85 Å) and 2 Pd at 2.92 Å [cuboctahedron]", "Cu": "3 Cu (1 at 2.62 and 2 at 2.92 Å), 5 Au (2 at 2.64, 1 at 2.65 and 2 at 2.87 Å), 3 Pd (2 at 2.68 and 1 at 2.69 Å) and 1 Ag at 2.72 Å [cuboctahedron]", "Ag": "2 Cu at 2.72 Å, 4 Au at 2.83 Å and 6 Pd (4 at 2.83 and 2 at 2.85 Å) [cuboctahedron]", "Au": "5 Cu (2 at 2.64, 1 at 2.65 and 2 at 2.87 Å), 1 Au at 2.74 Å, 4 Pd (2 at 2.78, 1 at 2.80 and 1 at 2.83 Å) and 2 Ag at 2.83 Å [cuboctahedron]"}, "lowest_mixture_of_other_formulas": [{"formula": "PdCu2Au", "space_group": "I4/mmm", "share_of_atoms": 0.429, "formation_energy_eV_per_atom": -0.14, "structure_is_from": "OQMD"}, {"formula": "PdAg2Au", "space_group": "P4/mmm", "share_of_atoms": 0.286, "formation_energy_eV_per_atom": -0.116, "structure_is_from": "Alexandria"}, {"formula": "Pd3Cu2Au3", "space_group": "Immm", "share_of_atoms": 0.286, "formation_energy_eV_per_atom": -0.138, "structure_is_from": "OQMD"}], "energy_above_that_mixture_meV_per_atom": 37}, "structure": {"cell": {"a": 8.862, "b": 4.01, "c": 5.951, "beta": 95.24}, "sites": [["Pd", "4i", 0.2926, 0, 0.8392], ["Cu", "4i", 0.1357, 0, 0.4294], ["Ag", "2a", 0, 0, 0], ["Au", "4i", 0.413, 0, 0.2971]], "relaxed_in": "r²SCAN", "before_relaxation": {"source": "a calculated one from the Alexandria database", "space_group": "C2/m", "cell": {"a": 8.983, "b": 4.056, "c": 6.026, "beta": 95.32}, "sites": [["Pd", "4i", 0.2921, 0, 0.8397], ["Cu", "4i", 0.1369, 0, 0.4295], ["Ag", "2a", 0, 0, 0], ["Au", "4i", 0.4142, 0, 0.2963]]}}, "notes_on_the_results": {"notes": ["No lower state came from starting with parallel spins."]}, "run_times": {"relaxation_and_ground_state": ["The learned potential PET-MAD, first guess at the structure, which DFT may not use (7 atoms): 13 s on 4 vCPUs (AMD EPYC).", "r²SCAN single point, 4 runs (7 atoms): from 8 s (320 k-points, light settings) to 19 s (320 k-points, spin-polarised, light settings) on 4 vCPUs (AMD EPYC), summing to 49 s.", "r²SCAN single point (7 atoms, 972 k-points): 11 s on 16 vCPUs (AMD EPYC).", "r²SCAN relaxation (7 atoms, 400 k-points, 6 steps): 12 s on 16 vCPUs (AMD EPYC).", "r²SCAN single point with band energies (7 atoms, 480 k-points, bands at 546 k-points): 14 s on 16 vCPUs (AMD EPYC).", "r²SCAN single point with density of states (7 atoms, 196 k-points, 1,568-point k-mesh for the density of states): 9 s on 16 vCPUs (AMD EPYC).", "r²SCAN+SOC single point with density of states (7 atoms, 196 k-points, 1,568-point k-mesh for the density of states): 38 s on 16 vCPUs (AMD EPYC).", "Together these used 27 vCPU-minutes."]}}